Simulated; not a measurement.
{"formula": "Ca2NF", "space_group": "Fd-3m", "property": "Seebeck coefficient against doping and temperature", "of": {"carriers": "electrons"}, "method": {"name": "Boltzmann equation at a constant relaxation time, on r²SCAN's bands with spin–orbit coupling", "program": "The DFT code and BoltzTraP2 26.3.1"}, "notes": ["BoltzTraP2 interpolated the bands from 42 k-points that symmetry leaves distinct, and misses further points near the edges by about 2 meV.", "Each mass is that of one parabolic band with as many electrons and the same conductivity or Seebeck coefficient.", "While one sign of carrier conducts, the coefficient depends on how the relaxation time changes with energy, and not on its length. The second set of values has scattering in proportion to the density of states, which in doped crystals missed measurements by more, nearly always falling short, and sometimes had the wrong sign.", "Doping only moves the Fermi level in the static crystal's bands, which is crude at 10²¹ per cm³. Phonon drag and polarons are left out, and whether the crystal can be so doped or so heated isn't calculated.", "The remaining notes are on the crystal's structure and ground state.", "The gap in r²SCAN is typically 20 to 30% too narrow, by our tests."], "caution": "Some of these results are doubtful; see the notes after them.", "structure": {"origin_choice": 2, "cell": {"a": 9.93}, "sites": [["Ca", "32e", 0.2396, 0.2396, 0.2396], ["N", "16c", 0, 0, 0], ["F", "16d", 0.5, 0.5, 0.5]], "relaxed_in": "r²SCAN", "starting_structure": "a calculated one from the Open Quantum Materials Database"}, "values": {"net_doping_per_cm3": [1e+18, 1e+19, 1e+20, 1e+21], "seebeck_coefficient_microvolt_per_K": {"300 K": [-402, -212, -69, null], "600 K": [-494, -299, -127, null], "900 K": [-554, -357, -176, -93]}, "seebeck_coefficient_with_scattering_by_density_of_states_microvolt_per_K": {"300 K": [-349, -165, -40, null], "600 K": [-440, -246, -81, null], "900 K": [-492, -295, -115, 3]}, "conductivity_over_relaxation_time_1e18_per_ohm_m_s": {"300 K": [0.055, 0.54, 5.0, null], "600 K": [0.052, 0.51, 4.8, null], "900 K": [0.048, 0.48, 4.5, 35]}, "fermi_level_above_the_conduction_band_bottom_eV": {"300 K": [-0.05, 0.01, 0.15, null], "600 K": [-0.17, -0.04, 0.13, null], "900 K": [-0.3, -0.12, 0.1, 0.5]}, "conductivity_mass_in_electron_masses": {"300 K": [0.51, 0.52, 0.56, null], "600 K": [0.55, 0.55, 0.59, null], "900 K": [0.58, 0.59, 0.62, 0.81]}, "seebeck_mass_in_electron_masses": {"300 K": [0.49, 0.49, 0.51, null], "600 K": [0.5, 0.51, 0.52, null], "900 K": [0.53, 0.53, 0.56, 1.1]}, "highest_power_factor_over_relaxation_time_1e10_W_per_m_K2_s": {"300 K": 2.8, "600 K": 13, "900 K": 30}, "doping_at_that_power_factor_per_cm3": {"300 K": 3e+19, "600 K": 9e+20, "900 K": 1e+21}, "seebeck_coefficient_at_that_power_factor_microvolt_per_K": {"300 K": -130, "600 K": -63, "900 K": -93}, "with_a_coefficient_of_at_least_100_microvolt_per_K": {"highest_power_factor_over_relaxation_time_1e10_W_per_m_K2_s": {"600 K": 7.7, "900 K": 20}, "doping_at_that_power_factor_per_cm3": {"600 K": 9e+19, "900 K": 5e+20}, "seebeck_coefficient_at_that_power_factor_microvolt_per_K": {"600 K": -136, "900 K": -100}}, "gap_of_these_bands_eV": 2.28}, "ground_state": {"method": "r²SCAN", "program": "dft", "energy_above_hull_meV_per_atom": 0, "magnetic_order": "none"}, "notes_on_the_results": {"notes": ["The bands have a gap of 2.28 eV, against a gap of 2.28 eV without spin–orbit coupling.", "Within 0.3 eV of their bottom, the conduction bands have minima at Γ (one valley).", "A null Seebeck coefficient at one doping is where the Fermi level would lie over 0.5 eV beyond the gap, which wasn't calculated.", "The highest power factor is sought among the dopings of 10¹⁷ to 10²¹ per cm³ that give the coefficient the carriers' own sign, and leave the Fermi level within 0.5 eV of the gap. At 600 and 900 K it is still rising at one of those limits. At 600 and 900 K its coefficient is under 100 μV/K in size, so the carriers' own conduction of heat would leave a poor thermoelectric."], "on_the_method": {"known_error": "In our only tests with gaps over 1 eV in r²SCAN, on three oxides and TiCoSb, whose gaps reach 2.2 eV, it fell short of all 14 measured coefficients, typically by a third."}}, "run_times": {"this_property": ["r²SCAN+SOC single point with band energies, 3 runs (16 atoms, 4×4×4 k-mesh): from 8 s (bands at 2 k-points) to 22 s (bands at 52 k-points) on 16 vCPUs (AMD EPYC), summing to 41 s.", "BoltzTraP2, band interpolation and Boltzmann transport (16 atoms, 16 bands, 42 irreducible k-points): 6 s on 4 vCPUs (Intel Xeon).", "BoltzTraP2, band interpolation and search for valleys (16 atoms, 16 bands, 42 irreducible k-points): 2 s on 4 vCPUs (Intel Xeon).", "Together these used 11 vCPU-minutes."]}}